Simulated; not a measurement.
{"film": "amorphous As₂Se₃", "guest": "Ge", "method": "Plane-wave PAW DFT in our DFT code, at Γ, in fixed periodic cells with one added atom of the guest. Many starts were proposed by a learned potential, and r²SCAN found every structure here, with a cutoff of 330 eV, coarse grids and a held total spin. Energies are single points at those structures, with a free spin and the program's search for lower electronic states, in r²SCAN, r²SCAN+rVV10 and PBEsol at 570 eV, and in HSE06 and DD-PBE0 at 510 eV. (The cutoffs are smooth, and the program's warnings quote their upper ends, 10% higher.) Another method may prefer another site, spin or path than r²SCAN's. DD-PBE0 is PBE0 with 1/ε∞ of exact exchange, here 0.13. A full shell with a wide gap was tested for a magnetic state only in r²SCAN. There is no spin–orbit coupling, and no thermal or zero-point term. A cell's highest filled and lowest empty Kohn–Sham levels are given where they lie at the guest, shifted for its images, which can put them outside the gap.", "cells": "The film is modelled by 6 periodic cells, with no surface, which were chosen from 10 for a low energy and a wide gap. First a learned NEP potential quenched them from the melt at a median rate of about 0.5 K/ps under 0.3 GPa, and the learned PET-MAD-S 1.6 annealed those. r²SCAN, in an earlier build of our DFT code, then aged each by keeping whichever of over 100 local disturbances lowered it, and r²SCAN+rVV10 relaxed it to zero stress. This record uses 2 of them.", "check_against_measurements": "We found no measured energy of solution or charge level to check these against. The charges missed their comparison: cells with Cu, Ag or Au are stablest at −1 at mid-gap, while tracers of all three drift as about +1 in the real glass. In HSE06, +1 lies under 0.1 eV higher (4% of the gap or less). The guest's Bader charge is nearly the same at both, so the glass holds the two further electrons. Ten ions' bonds in silica, two silicate glasses and As₂Se₃ were a mean of 3.7% from those in X-ray absorption, and mostly too long, which missed our mark of 3%. The measured ions have compensating charges nearby, which these lack, and six are in a glass of another composition.", "known_errors": "Cells scatter by a median 0.14 eV, and in 10 trials another seed's first search moved the stablest energy by a mean of 0.15 eV (each about 6% of a typical one), and at worst by 0.65 eV. In cells four times as large, 9 energies at charge +1 moved by a mean of 0.02 eV (about 1%), 16 at +2 by 0.10 eV (2%), and 10 at higher charges by 0.25 eV (5%), and at worst by 0.53 eV. About a tenth of charged sites have a potential that is centred away from the guest, and can be further off. VASP's r²SCAN, at the same structures, differed from 21 energies of solution by a mean of 0.04 eV (1.5%). A search twice as hard found a site over 0.1 eV lower for 16 of 81 charges, and ended that much higher for 3. Real films have rarer and deeper sites, and other defects, than a few small cells do, and their density may differ.", "film_alone": {"atoms_in_a_cell": {"As": 42, "Se": 63}, "density_g_per_cm3": 4.47, "r²SCAN_permittivity_at_Γ_as_a_median_of_three_cells": {"static": 10.57, "optical": 7.47}, "gap_at_Γ_eV": {"r²SCAN": 1.52, "r²SCAN+rVV10": 1.5, "PBEsol": 1.23, "HSE06": 2.0, "DD-PBE0": 2.0}, "flaws_summed_over_these_cells": {"As with 4 bonds": 1, "Se with 3 bonds": 2, "Se with 1 bonds": 1}}, "definitions": "An energy of solution is that of moving one atom from its own crystal (diamond-type Ge, relaxed in each semilocal method on a dense mesh), or from the vacuum, to the lowest site found in a cell. Any electrons go to or from the middle of that method's gap. A real contact sets another Fermi level, and each eV higher adds the charge × 1 eV, so a negative energy needn't mean that the metal dissolves. A charge is the whole cell's, and needn't be the guest's oxidation state. Its images are corrected by Kumagai and Oba's scheme. Charges from 0 to +4 were tried. A learned potential relaxed over 100 starts in a cell, in its voids and its bonds, and at each charge r²SCAN relaxed the lowest few and some others. The guest replaces no atom, so a slow reaction with the film could end lower. A charge has values only if r²SCAN leaves no loose electron, hole or spin in the film in at least half of the cells, though the film's own bonds may take up or give a pair of electrons. A level under 0 or over the gap lies in a band. Two of the film's atoms count as bonded up to 0.33 Å over their covalent radii's sum, unless both are Si, Ge, B or P and they share two or more N, O or C neighbours. A bond is listed as broken or made only if their distance also changes by over 0.5 Å, and a metal's contacts with metals, Si or Ge aren't listed.", "stablest_charge_at_mid-gap": {"r²SCAN": "0", "r²SCAN+rVV10": "0", "PBEsol": "0", "HSE06": "0", "DD-PBE0": "0"}, "its_mean_energy_of_solution_eV": {"from_its_crystal": {"r²SCAN": -0.17, "r²SCAN+rVV10": -0.29, "PBEsol": -0.41}, "from_the_free_atom": {"r²SCAN": -4.05, "r²SCAN+rVV10": -4.35, "PBEsol": -4.56, "HSE06": -3.86, "DD-PBE0": -3.86}}, "references'_moments_μB": {"the_free_atom": 2.0}, "mean_charge_levels_over_the_valence_edge_eV": {"r²SCAN": {"+4/+2": -0.23, "+2/0": 0.37}, "r²SCAN+rVV10": {"+4/+2": -0.23, "+2/0": 0.37}, "PBEsol": {"+4/+2": -0.23, "+2/0": 0.31}, "HSE06": {"+4/+2": -0.01, "+2/0": 0.68}, "DD-PBE0": {"+4/+2": 0.04, "+2/0": 0.66}}, "methods_agree_on": {"the_stablest_charge": true, "the_sign_from_its_crystal": true, "the_sign_from_the_free_atom": true}, "by_charge": {"0": {"mean_from_its_crystal_eV": {"r²SCAN": -0.17, "r²SCAN+rVV10": -0.29, "PBEsol": -0.41}, "mean_from_the_free_atom_eV": {"r²SCAN": -4.05, "r²SCAN+rVV10": -4.35, "PBEsol": -4.56, "HSE06": -3.86, "DD-PBE0": -3.86}, "r²SCAN_lowest_sites": {"cell 1": {"from_its_crystal_eV": -0.01, "film's_bonds_changed": {"broken": {"Se–Se": 1}}, "neighbours_Å": "Se 2.45, Se 2.49, Se 2.79", "guest's_Bader_charge_e": 0.69, "cell's_moment_μB": 0, "atoms_within_3.6_Å_of_the_guest_xyz": "Se -0.31 2.14 1.15; Se 2.45 -0.27 0.39; Se 0.76 1.00 -2.49; Se 0.98 -2.54 -2.09; Se 0.08 -2.99 1.85; As -0.33 -0.99 -3.38; Se -2.77 -0.40 2.23"}, "cell 2": {"from_its_crystal_eV": -0.33, "film's_bonds_changed": {"broken": {"As–Se": 3, "Se–Se": 1}, "made": {"As–Se": 3}}, "neighbours_Å": "Se 2.34, Se 2.37, Se 2.44, As 2.48", "guest's_Bader_charge_e": 0.82, "cell's_moment_μB": 0, "atoms_within_3.6_Å_of_the_guest_xyz": "Se -0.72 -1.67 -1.46; Se -0.78 2.06 -0.88; Se -1.15 -0.30 2.13; As 2.45 0.00 0.39; Se 2.59 2.38 0.65"}}}, "+2": {"mean_from_its_crystal_eV": {"r²SCAN": 0.61, "r²SCAN+rVV10": 0.48, "PBEsol": 0.2}, "mean_from_the_free_atom_eV": {"r²SCAN": -3.27, "r²SCAN+rVV10": -3.58, "PBEsol": -3.95, "HSE06": -3.22, "DD-PBE0": -3.18}, "r²SCAN_lowest_sites": {"cell 1": {"from_its_crystal_eV": 0.84, "charge_correction_in_that_eV": 0.49, "film's_bonds_changed": {"broken": {"As–Se": 2}, "made": {"As–Se": 1}}, "neighbours_Å": "Se 2.32, Se 2.33, As 2.45, Se 2.56", "guest's_Bader_charge_e": 0.84, "cell's_moment_μB": 0, "atoms_within_3.6_Å_of_the_guest_xyz": "Se -1.27 -1.23 -1.51; Se 1.98 -0.95 0.80; As 0.26 2.26 -0.92; Se -1.62 0.93 1.75; As -2.11 2.41 -0.16; As -2.99 0.49 -1.50; Se 1.45 2.96 1.04"}, "cell 2": {"from_its_crystal_eV": 0.37, "charge_correction_in_that_eV": 0.43, "film's_bonds_changed": {"broken": {"As–Se": 3}, "made": {"As–Se": 3}}, "neighbours_Å": "Se 2.36, Se 2.38, Se 2.41, As 2.47", "guest's_Bader_charge_e": 0.83, "cell's_moment_μB": 0, "atoms_within_3.6_Å_of_the_guest_xyz": "Se -0.60 1.92 -1.24; Se -1.02 0.07 2.15; Se -0.73 -1.88 -1.32; As 2.46 -0.10 0.22; Se 2.62 2.27 0.55"}}}, "+4": {"mean_from_its_crystal_eV": {"r²SCAN": 2.59, "r²SCAN+rVV10": 2.44, "PBEsol": 1.9}, "mean_from_the_free_atom_eV": {"r²SCAN": -1.29, "r²SCAN+rVV10": -1.62, "PBEsol": -2.25, "HSE06": -1.2, "DD-PBE0": -1.26}, "r²SCAN_lowest_sites": {"cell 1": {"from_its_crystal_eV": 2.72, "charge_correction_in_that_eV": 1.56, "film's_bonds_changed": {"broken": {"As–Se": 3}, "made": {"As–Se": 2}}, "neighbours_Å": "Se 2.38, Se 2.40, Se 2.40, Se 2.41", "guest's_Bader_charge_e": 0.97, "cell's_moment_μB": 0, "atoms_within_3.6_Å_of_the_guest_xyz": "Se -1.05 1.22 1.75; Se -1.54 -1.48 -1.10; Se 0.80 1.69 -1.52; Se 1.64 -1.16 1.32; Se -3.46 -0.26 -0.53"}, "cell 2": {"from_its_crystal_eV": 2.46, "charge_correction_in_that_eV": 1.55, "film's_bonds_changed": {"broken": {"As–Se": 5}, "made": {"As–Se": 5}}, "neighbours_Å": "Se 2.36, Se 2.39, Se 2.40, Se 2.44", "guest's_Bader_charge_e": 0.95, "cell's_moment_μB": 0, "atoms_within_3.6_Å_of_the_guest_xyz": "Se -1.12 1.37 1.56; Se 2.23 0.50 -0.70; Se 0.43 -2.36 -0.04; Se -1.36 0.52 -1.96; Se 1.45 -0.89 2.95; As 0.66 -0.52 -3.43"}}}}, "charges_with_no_value": {"+1": "In r²SCAN a hole lies in the film, or in a new bond between its anions, in most or all of the cells.", "+3": "In r²SCAN a hole lies in the film, or in a new bond between its anions, in most or all of the cells."}, "doubts": ["Some of these results are doubtful; see the notes after them."], "notes_on_the_results": {"doubts": ["No lower charge than the stablest was tried.", "At charge 0 in cell 2, the guest binds to or undoes a flaw of the cell's own (Se with 1 bonds, Se with 3 bonds), which may hold some of the charge, and may be rarer in a real film.", "At charge +2 in cell 1, the guest binds to or undoes a flaw of the cell's own (As with 4 bonds), which may hold some of the charge, and may be rarer in a real film.", "At charge +2 in cell 2, the guest binds to or undoes a flaw of the cell's own (Se with 1 bonds), which may hold some of the charge, and may be rarer in a real film.", "At charge +4 in cell 1, the guest binds to or undoes a flaw of the cell's own (As with 4 bonds), which may hold some of the charge, and may be rarer in a real film.", "At charge +4 in cell 2, the guest binds to or undoes a flaw of the cell's own (Se with 1 bonds), which may hold some of the charge, and may be rarer in a real film."]}, "run_times": ["the guest's starting places, by geometry alone, 2 runs: 7 s each on 4 vCPUs (AMD EPYC 9755).", "relaxations with a learned potential, and not DFT, 20 runs (106 atoms): 2 to 19 s each on one shared H100.", "relaxations at each charge, in r²SCAN at the searches' cutoff, in our DFT code, 2 runs (106 atoms): 108 to 119 s each on one H100.", "single points in r²SCAN, then r²SCAN+rVV10, then PBEsol, with the search for lower states, in our DFT code, 8 runs (105 to 106 atoms): 141 to 540 s each on 8 vCPUs (AMD EPYC, AMD EPYC 9755).", "single points in HSE06, then DD-PBE0, with the search for lower states, in our DFT code, 2 runs (105 atoms): 23 to 62 s each on one H200.", "single points in HSE06, then DD-PBE0, with the search for lower states, in our DFT code, 6 runs (106 atoms): 46 to 69 s each on one H100.", "relaxations of the film with the guest taken out, in r²SCAN at the searches' cutoff, in our DFT code, 2 runs (105 atoms): 434 to 724 s each on 4 vCPUs (AMD EPYC 9755).", "single points in r²SCAN, with the search for lower states, in our DFT code (105 atoms): 173 s on 8 vCPUs (AMD EPYC 9755).", "the free atom in r²SCAN, in our DFT code (1 atoms): 193 s on 8 vCPUs (AMD EPYC).", "the free atom in r²SCAN+rVV10, in our DFT code (1 atoms): 156 s on 8 vCPUs (AMD EPYC).", "the free atom in PBEsol, in our DFT code (1 atoms): 48 s on 8 vCPUs (AMD EPYC).", "the free atom in HSE06, in our DFT code (1 atoms): 116 s on 8 vCPUs (AMD EPYC).", "the free atom in DD-PBE0, in our DFT code (1 atoms): 148 s on 8 vCPUs (AMD EPYC 9755).", "the guest's own crystal, relaxed in r²SCAN, in our DFT code (2 atoms): 9 s on 8 vCPUs (AMD EPYC).", "the guest's own crystal, relaxed in r²SCAN+rVV10, in our DFT code (2 atoms): 16 s on 8 vCPUs (AMD EPYC).", "the guest's own crystal, relaxed in PBEsol, in our DFT code (2 atoms): 8 s on 8 vCPUs (AMD EPYC)."]}